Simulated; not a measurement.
{"formula": "BaSn2O3", "space_group": "C2/c", "property": "point defect", "of": {"defect": "F on O's site", "site": ["O", "4e", 0, 0.6283, 0.25]}, "method": {"name": "HSE06 supercell at one k-point, with the atoms held where r²SCAN left them after a search in PBEsol, and corrected for its size", "program": "VASP 6.6.1, with our DFT code for the band gap and the permittivities, and pydefect 0.10.1 for the correction"}, "notes": ["VASP then ran HSE06 on three of the defect's structures and on the perfect cell, with the atoms held. Those are the states that were stable in r²SCAN or might become so, and the hybrid hasn't tested any other charge. The valence-band top is the perfect cell's highest level, moved by r²SCAN's step from its k-point to the true top, and the gap of 1.7 eV is HSE06's by our DFT code. These values leave out spin–orbit coupling, which hardly changes the ground state's gap.", "Only the nearest neighbours are listed, so longer bonds may be left out.", "The remaining notes are on the crystal's structure and ground state.", "The gap in r²SCAN is typically 20 to 30% too narrow, by our tests."], "values": {"host_band_gap_eV": 1.73, "stable_charges": [1, -1], "transition_levels": [{"charges": "+1/-1", "above_valence_band_eV": 1.33, "below_conduction_band_eV": 0.39}]}, "structure": {"cell": {"a": 5.69, "b": 10.822, "c": 8.15, "beta": 90.79}, "sites": [["Ba", "4e", 0, 0.0126, 0.25], ["Sn", "8f", 0.0063, 0.3238, 0.5065], ["O", "4e", 0, 0.6283, 0.25], ["O", "8f", 0.1341, 0.1419, 0.5191]], "relaxed_in": "r²SCAN", "starting_structure": "a calculated one from the Open Quantum Materials Database"}, "ground_state": {"method": "r²SCAN", "program": "our DFT code", "energy_above_hull_meV_per_atom": 83, "magnetic_order": "none"}, "notes_on_the_results": {"notes": ["Charges from +1 to −1 were calculated, in a supercell of 48 atoms whose images lie 10.2 Å apart. There, at one mean-value k-point, away from Γ, VASP relaxed 14 defect structures with PBEsol, and then, with r²SCAN, the best at each charge that the defect held. A relaxation stops, often at its first step in the second functional, once it is predicted to gain under 4 meV more in the first or 8 meV in the second, and that gain is counted. One that runs out of steps may have up to 50 meV left. The size correction (after Kumagai and Oba) uses a static permittivity of 11 to 32 by axis. Of three sites it is on the one that is lowest at a charge of +1, by 0.10 and 0.11 eV in PBEsol. Its other charges were started only there, and on another site its levels may differ.", "As the Fermi level rises through the gap, the defect's charge goes from +1 to −1. (+1/−1) lies 1.33 eV above the valence-band top and 0.39 eV below the conduction-band bottom. It takes more than one electron at once (negative U), and there the charge 0 lies 0.17 eV higher.", "Counting from the valence-band top, the study from r²SCAN's energies, in the same gap, has (+1/−1) at 1.28 eV.", "At a charge of +1, it has 2 Sn at 2.24 Å, where O had 2 Sn at 2.05 Å. At a charge of −1, it has 4 Sn at 2.68 to 2.93 Å, 2 Ba at 2.83 Å and 2 O at 3.15 to 3.24 Å, where O had 2 Sn at 2.05 Å, and lies 1.5 Å off the site.", "The remaining notes are on the crystal's structure and ground state.", "The crystal's relaxation began in space group P-1 with 12 atoms in the primitive cell, and ended within 0.03 Å of the higher symmetry of space group C2/c."], "on_the_method": {"known_error": "Twenty donors' levels were 0.13 eV from measured ones on average, but the eight deeper than 0.1 eV were 0.3 off and the worst 1.2."}}, "run_times": {"this_property": ["Our DFT code, r²SCAN single point (12 atoms, 48 k-points): 12 s on 4 vCPUs (AMD EPYC).", "Our DFT code, r²SCAN single point (12 atoms, 168 k-points): 12 s on 16 vCPUs (AMD EPYC).", "Our DFT code, HSE06 single point with band energies (12 atoms, 75 k-points, bands at 6 k-points): 6.8 min on 16 vCPUs (AMD EPYC).", "Our DFT code, r²SCAN single point with band energies (12 atoms, 80 k-points, bands at 4 k-points): 19 s on 4 vCPUs (AMD EPYC).", "Our DFT code, r²SCAN DFPT Γ-point phonons, permittivity and Born charges with their ground state (12 atoms, 75 k-points, further k-points of its own for the field's response): 69 s on 16 vCPUs (AMD EPYC).", "Our DFT code, r²SCAN DFPT Γ-point phonons with their ground state (12 atoms, 252 k-points): 1.8 min on 16 vCPUs (AMD EPYC).", "pydefect, finite-size charge corrections, 14 runs: 2 to 4 s each on 4 vCPUs (AMD EPYC), summing to 31 s.", "Its runs, timed or not, include those on the perfect crystal, and the semilocal search for the defect's structures."]}}